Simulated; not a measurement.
{"formula": "Li2HfO3", "space_group": "C2/c", "property": "band gap under pressure", "method": {"name": "r²SCAN, from cells of slightly less and more volume with the shape and atoms relaxed, at 0 K", "program": "dft", "known_error": "In our tests of r²SCAN on nine mostly stiff crystals without moments, the gap's dE/d ln V was on average 1.0 eV from the measured one and its dE/dP 7 meV per GPa, though a soft crystal's error per GPa can be many times that."}, "notes": ["The slopes leave out spin–orbit coupling, which can change them.", "The remaining notes are on the crystal's structure and ground state.", "The gap in r²SCAN is typically 20 to 30% too narrow, by our tests."], "caution": "Some of these results are doubtful; see the notes after them.", "structure": {"cell": {"a": 5.363, "b": 8.967, "c": 5.359, "beta": 112.29}, "sites": [["Li", "4e", 0, 0.2407, 0.25], ["Li", "4e", 0, 0.9249, 0.25], ["Hf", "4e", 0, 0.5913, 0.25], ["O", "4c", 0.25, 0.25, 0], ["O", "8f", 0.2298, 0.4243, 0.5135]], "relaxed_in": "r²SCAN", "starting_structure": "a calculated one from the Materials Cloud three-dimensional crystals database, as copied in the data set Massive Atomic Diversity"}, "values": {"gap_slope_with_pressure_meV_per_GPa": -16.8, "gap_slope_with_log_volume_eV": 1.66, "least_direct_gap_slope_with_log_volume_eV": 0.62, "hydrostatic_bulk_modulus_GPa": 98.9}, "ground_state": {"method": "r²SCAN", "program": "dft", "energy_above_hull_meV_per_atom": 0, "band_gap_eV": 4.93, "band_gap_with_spin_orbit_eV": 4.91, "magnetic_order": "none"}, "notes_on_the_results": {"notes": ["With 2% less and more volume (steps of 0.02 in ln V), and the shape and atoms relaxed, the pressure changes by +2.11 and −1.84 GPa, which is a bulk modulus of 98.9 GPa. Each 1% of volume changes a by 0.69%, b by 0.13% and c by 0.44%, and the angles too.", "The r²SCAN gap changes by −34 meV when squeezed and by +32 meV when stretched, so dE/d ln V is 1.66 eV and dE/dP is −16.8 meV per GPa.", "The least direct gap changes by −13 meV when squeezed and by +12 meV when stretched, so its dE/d ln V is 0.62 eV and its dE/dP is −6.3 meV per GPa.", "A slope of under 1 eV in the volume is within the method's error, so even its sign is unsure."]}, "run_times": {"this_property": ["r²SCAN relaxation in a fixed cell, 7 runs (12 atoms, 7×7×7 k-mesh): from 9 s (2 steps) to 18 s (5 steps) on 16 vCPUs (AMD EPYC), summing to 99 s.", "r²SCAN single point with band energies, 3 runs (12 atoms, 84 k-points): from 10 s (bands at 73 k-points) to 11 s (bands at 77 k-points) on 4 vCPUs (AMD EPYC), summing to 32 s.", "Together these used 29 vCPU-minutes."]}}